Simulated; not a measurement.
{"formula": "K3OsN3", "space_group": "Cmcm", "property": "electric field gradients and quadrupole couplings", "method": {"name": "r²SCAN", "program": "dft", "known_error": "These runs use's own PAW data, which differ from the ground state's."}, "notes": ["The gradients are for atoms at rest. Vzz is the tensor's principal value of largest size. A coupling is the size of eQVzz/h, for the isotope's tabulated quadrupole moment Q (Stone, IAEA, INDC(NDS)-0833, 2021). A site's number counts its element's sites in the structure's order.", "Spin–orbit coupling is left out, which can move the gradients at and beside Os. In our tests it moved some heavy elements' by next to nothing, and Bi's in Bi₂Se₃ by over half.", "We haven't compared a gradient at Os with measurement, so the known error doesn't cover it.", "The remaining notes are on the crystal's structure and ground state.", "The gap in r²SCAN is typically 20 to 30% too narrow, by our tests."], "values": {"sites": {"K1": {"Vzz_1e21_V_per_m2": -0.87, "asymmetry": 0.07, "isotope": "39K", "quadrupole_coupling_size_MHz": 1.26, "highest_NQR_line_MHz": 0.631}, "K2": {"Vzz_1e21_V_per_m2": 1.68, "asymmetry": 0.36, "isotope": "39K", "quadrupole_coupling_size_MHz": 2.45, "highest_NQR_line_MHz": 1.25}, "Os": {"Vzz_1e21_V_per_m2": 63.8, "asymmetry": 0.17, "Vzz_axis": "along c", "isotope": "189Os", "quadrupole_coupling_size_MHz": 1327, "highest_NQR_line_MHz": 667}, "N1": {"Vzz_1e21_V_per_m2": 9.01, "asymmetry": 0.13, "isotope": "14N", "quadrupole_coupling_size_MHz": 4.45, "highest_NQR_line_MHz": 3.48}, "N2": {"Vzz_1e21_V_per_m2": 9.03, "asymmetry": 0.13, "isotope": "14N", "quadrupole_coupling_size_MHz": 4.46, "highest_NQR_line_MHz": 3.5}}}, "structure": {"cell": {"a": 9.229, "b": 11.442, "c": 5.748}, "sites": [["K", "4c", 0, 0.1068, 0.25], ["K", "8g", 0.1983, 0.3864, 0.25], ["Os", "4c", 0, 0.7071, 0.25], ["N", "4c", 0, 0.8611, 0.25], ["N", "8g", 0.1669, 0.6333, 0.25]], "relaxed_in": "r²SCAN", "starting_structure": "a guess, made by putting other elements into another crystal's structure, and relaxing or resizing it with learned potentials"}, "ground_state": {"method": "r²SCAN", "program": "dft", "energy_above_hull_meV_per_atom": 0, "magnetic_order": "none"}, "notes_on_the_results": {"notes": ["By Löwdin's projections in the DFT code, Os's d orbitals hold 6.16 electrons, and dxy + dx²−y² − (dxz + dyz)/2 − dz² is −0.52, with z along the axis of Vzz. These counts move charge from anions to cations, so they compare only between sites with like neighbours, and to about 0.03 electron. A positive imbalance makes Vzz more positive, but uneven p orbitals, which aren't counted, often outweigh it."]}, "run_times": {"this_property": ["r²SCAN single point with electric field gradients (14 atoms, 128 k-points): 35 s on 4 vCPUs (Intel Xeon).", "r²SCAN single point (14 atoms, 128 k-points): 22 s on 4 vCPUs (Intel Xeon).", "Together these used 3.8 vCPU-minutes."]}}